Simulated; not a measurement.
{"formula": "K2CoO2", "space_group": "P2_1/c", "property": "refractive index and optical absorption", "method": {"name": "r²SCAN+U by independent particles, moved to HSE06's gap, without excitons, local fields, phonons or spin–orbit coupling", "program": "dft", "known_error": "We have no test on magnets, and in our tests on 54 other crystals with direct gaps over 1.2 eV, it missed the refractive index measured below the gap by 3% on average."}, "notes": ["In a magnet one shift for all transitions is crude, and those within an ion's own shell, which colour many such crystals, are missing.", "The onsets share the error of HSE06's gap. In our tests on 44 magnetic insulators of 3d metals, HSE06 missed the measured gap, mostly an edge of absorption, by 0.7 eV on average, and was usually too wide.", "The remaining notes are on the crystal's structure and ground state.", "In our tests on oxides, the gap in r²SCAN with a U missed measured ones by 0.5 eV on average, and was about as often too wide as too narrow.", "r²SCAN+U can choose the wrong magnetic order, or give one to a crystal that really has none."], "caution": "The crystal's structure or ground state is in some doubt; see the notes after the results.", "values": {"refractive_index_at_long_wavelengths": 1.74, "electronic_permittivity": 3.01, "refractive_index_at_589_nm": 1.78, "refractive_index_at_589_nm_by_polarisation": {"at 16° from c": 1.73, "along b": 1.77, "at 43° from a": 1.85}, "birefringence_at_long_wavelengths": 0.11, "birefringence_at_589_nm": 0.125, "abbe_number": 21, "onset_of_direct_absorption_at_1_per_μm_eV": 3.79, "onset_above_band_gap_eV": 0.14, "onset_of_direct_absorption_at_10_per_μm_eV": 4.14, "direct_absorption_at_589_nm_per_μm": 0, "efficiency_of_an_ideal_solar_cell_0.5_μm_thick_by_direct_absorption_percent": 0.4}, "structure": {"cell": {"a": 6.532, "b": 9.474, "c": 6.896, "beta": 116.74}, "sites": [["K", "4e", 0.2172, 0.0851, 0.3968], ["K", "4e", 0.2508, 0.7375, 0.6392], ["Co", "4e", 0.3025, 0.0677, 0.9045], ["O", "4e", 0.0447, 0.1518, 0.7253], ["O", "4e", 0.4885, 0.0175, 0.1962]], "relaxed_in": "r²SCAN+U (U = 2.3 eV on Co)", "starting_structure": "a calculated one from the Materials Project"}, "ground_state": {"method": "r²SCAN+U", "program": "dft", "energy_above_hull_meV_per_atom": 7, "magnetic_order": "antiferromagnetic"}, "notes_on_the_results": {"notes": ["Every transition is moved up by 0.97 eV, which makes the least direct gap 3.65 eV, as in HSE06. That is also its band gap.", "The transition across r²SCAN+U's least direct gap, at Γ, is weak: its Kane energy 2|p|²/m is 0.02 eV, as a mean over polarisations. The first transition at that point whose mean Kane energy is 1 eV or more lies 2.44 eV higher.", "Some polarisation reaches 1 per μm at 3.70 eV, and at 4.04 eV all of them do, a spread of 0.34 eV. The first polarisation lies at 27° from c and the last along b, 90° apart.", "Up to 11 eV, the mean ε₂, smoothed, has 5 peaks, of which the lowest in energy and the most prominent are 0.97 at 4.4 eV, 3.3 at 5.6 eV, 3.0 at 6.9 eV and 2.8 at 8.0 eV.", "The remaining notes are on the crystal's structure and ground state.", "The lowest calculated mixture of competing phases rests on the fitted energy of Co, with which that metal's compounds are usually off by 0.1 eV for each of its atoms, and seldom by over 0.3. Alloys and other metal-rich compounds of Co are left out in r²SCAN+U, and one of them might lower the mixture."]}, "run_times": {"this_property": ["HSE06 single point with band energies (20 atoms, 24 k-points, bands at 4 k-points, spin-polarised): 2.2 min on 16 vCPUs (AMD EPYC).", "r²SCAN+U single point with independent-particle optics, 2 runs (20 atoms, 96 k-points, spin-polarised): 2.0 min (1 k-point for the optics, 56 empty bands) and 23 min (95 empty bands) on 16 vCPUs (AMD EPYC).", "Together these used 7.3 vCPU-hours."]}}